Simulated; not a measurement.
{"formula": "Ca2IrAl3", "space_group": "P6_3/mmc", "property": "electric field gradients and quadrupole couplings", "method": {"name": "r²SCAN", "program": "dft", "known_error": "These runs use's own PAW data, which differ from the ground state's."}, "notes": ["The gradients are for atoms at rest. Vzz is the tensor's principal value of largest size. A coupling is the size of eQVzz/h, for the isotope's tabulated quadrupole moment Q (Stone, IAEA, INDC(NDS)-0833, 2021).", "Spin–orbit coupling is left out, which can move the gradients at and beside Ir. In our tests it moved some heavy elements' by next to nothing, and Bi's in Bi₂Se₃ by over half."], "caution": "Some of these results are doubtful; see the notes after them.", "structure": {"cell": {"a": 5.571, "c": 8.706}, "sites": [["Ca", "4f", "1/3", "2/3", 0.0537], ["Ir", "2a", 0, 0, 0], ["Al", "6h", 0.841, 0.682, 0.25]], "relaxed_in": "r²SCAN", "starting_structure": "a calculated one from the Open Quantum Materials Database"}, "values": {"sites": {"Ca": {"Vzz_1e21_V_per_m2": 2.65, "asymmetry": 0.0, "isotope": "43Ca", "quadrupole_coupling_size_MHz": 2.61, "highest_NQR_line_MHz": 0.56}, "Ir": {"Vzz_1e21_V_per_m2": -11.5, "asymmetry": 0.0, "Vzz_axis": "along c", "isotope": "191Ir", "quadrupole_coupling_size_MHz": 227, "highest_NQR_line_MHz": 113}, "Al": {"Vzz_1e21_V_per_m2": -2.53, "asymmetry": 0.41, "isotope": "27Al", "quadrupole_coupling_size_MHz": 8.98, "highest_NQR_line_MHz": 2.61}}}, "ground_state": {"method": "r²SCAN", "program": "dft", "energy_above_hull_meV_per_atom": 0, "magnetic_order": "none"}, "notes_on_the_results": {"notes": ["By Löwdin's projections in the DFT code, Ir's d orbitals hold 8.14 electrons, and dxy + dx²−y² − (dxz + dyz)/2 − dz² is +0.13, with z along the axis of Vzz. These counts move charge from anions to cations, so they compare only between sites with like neighbours, and to about 0.03 electron. A positive imbalance makes Vzz more positive, but uneven p orbitals, which aren't counted, often outweigh it.", "The gradient at Ir is less sure than the known error says.", "At Ca and Al, a coarser mesh of k-points may change the gradient by up to a quarter, or by 0.04 × 10²¹ V/m² where it is small."]}, "run_times": {"this_property": ["r²SCAN single point with electric field gradients (12 atoms, 1,152 k-points): 25 s on 4 vCPUs (Intel Xeon).", "r²SCAN single point with electric field gradients on a coarser k-mesh as a check (12 atoms, 486 k-points): 10 s on 4 vCPUs (Intel Xeon).", "r²SCAN single point (12 atoms, 486 k-points): 18 s on 4 vCPUs (AMD EPYC).", "Together these used 3.5 vCPU-minutes."]}}